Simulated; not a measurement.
{"material": "RuGa on c-BN(110)", "family": "contacts to nitride semiconductors", "design": {"semiconductor": "c-BN", "face": "(110)", "contact": "RuGa"}, "name": "RuGa on c-BN(110)", "semiconductor": "c-BN", "semiconductor_face": "(110)", "contact": "RuGa", "contact_structure": "relaxed from COD 1523920", "contact_space_group": "Pm-3m", "spin": "none, so any magnetic order is left out", "terminating_element": null, "segregated_element": null, "method": "Periodic cells of alternating semiconductor and contact, each with two interfaces and its own orientation of the contact, which takes the strain. The learned potential PET-MAD chose each cell's endings and arrangement. Our DFT code then relaxed all but the semiconductor's middle in r²SCAN (PAW, 480 eV). A barrier joins r²SCAN's Fermi level to the bulk's HSE06 band edges through the electrostatic potential in that middle, with spin–orbit coupling in the valence edge. It and the interface energy are means of the cell's two interfaces. The interface energy is against the bulk semiconductor and the strained contact, whose strain energy is the learned potential's, at the chemical potentials given, which are in the middle of any range that is left free, and against the pure element for any added atoms. That with no reservoir has each cell at the potentials that favour it least, of those that the two crystals allow. A relaxation has settled once its forces are under 0.12 eV/Å and the next step promises under 0.03 eV, or once they are under 0.35 eV/Å and two steps have gained under 0.03 eV.", "check_against_measurements": {"summary": "This method failed its comparison with measurements on such contacts. Against published electron barriers of 13 contacts on GaN and AlN, it was 1.16 eV off (root mean square), though studies of n-type and p-type layers differ by more than that among themselves. Within one study, the difference between two contacts was 1.00 eV off, which is worse than the 0.42 eV of predicting none. AlGaN₂, BN, most compounds and interface energies are unchecked. That comparison came before the search was made to favour stoichiometric faces, and a rerun of most of its cases was still worse than predicting none. The calculated gaps of GaN and AlN are 3.15 and 5.61 eV, against a measured 3.43 (Liu et al., MRS Proceedings) and 6.02 (Physical Review B 82, 075208, 2010). So these values are this method's, and aren't known to be a real contact's.", "properties": {}}, "notes": ["every interface is clean and at 0 K; the search lets the outer 3 to 4 Å of each crystal mix, which for a reactive metal can take up most or all of the contact, as that may be only 11 Å thick", "the search is short and can miss the lowest arrangement, and the barriers have no image lowering or band bending", "the k-mesh is shifted to leave out the zone's centre, so states at a band's very edge aren't sampled; a negative barrier means that the Fermi level lies in the band, and its size is rough", "VASP supplied the band edges' small steps from the k-mesh to the true extrema, and the spin–orbit shift", "in choosing the cells, any more or less N than a stoichiometric face has was priced at whichever end of the semiconductor's range of chemical potentials favours it least"], "electron_barrier_eV": 2.69, "hole_barrier_eV": 3.09, "hse06_band_gap_eV": 5.78, "interface_energy_J_per_m2": 3.57, "interface_energy_with_no_reservoir_J_per_m2": 3.76, "values_are": "means over the cells", "cells_without_a_result": 0, "barrier_standard_error_eV": 0.26, "barrier_standard_error_is": "from these cells' scatter", "chemical_potentials_against_the_elements_eV": {"B": -1.32, "N": -1.32, "Ru": -0.32, "Ga": -0.32}, "cells": [{"contact_face": "(110)", "contact_strains_percent": [-1.6, -1.6], "area_angstrom2": 36.9, "formula": "B56Ga21N56Ru18", "electron_barrier_eV": 2.6, "hole_barrier_eV": 3.18, "interface_energy_J_per_m2": 3.67, "rough_electron_barriers_at_the_semiconductors_upper_and_lower_faces_from_the_field_in_its_middle_eV": [3.3, 1.91], "k_mesh": [6, 4, 1], "largest_force_eV_per_angstrom": 0.235, "relaxation_settled": true, "thickest_mixed_layer_angstrom": 0.0, "contact_atoms": 39, "contact_atoms_over_3.6_angstrom_from_the_semiconductors": 30, "structure_from_the_learned_potential": {"lattice_angstrom": [[5.11, 0.0, 0.0], [0.0, 7.227, 0.0], [-1.983, -2.417, 33.419]], "species": ["Ga", "Ga", "Ga", "Ru", "Ru", "Ru", "Ga", "Ga", "Ga", "B", "N", "N", "N", "N", "B", "B", "B", "N", "N", "B", "B", "B", "N", "B", "N", "N", "N", "B", "N", "N", "B", "B", "B", "N", "N", "N", "N", "B", "B", "B", "B", "N", "N", "N", "N", "B", "B", "B", "B", "N", "N", "N", "N", "B", "B", "B", "B", "N", "N", "N", "N", "B", "B", "B", "B", "N", "N", "N", "N", "B", "B", "B", "B", "N", "N", "N", "N", "B", "B", "B", "B", "N", "N", "N", "B", "B", "N", "B", "B", "N", "N", "B", "N", "B", "B", "N", "B", "N", "B", "B", "B", "N", "N", "B", "N", "B", "N", "B", "N", "N", "B", "N", "B", "B", "B", "N", "N", "B", "N", "N", "B", "Ru", "Ru", "Ru", "Ga", "Ga", "Ga", "Ga", "Ga", "Ru", "Ga", "Ru", "Ru", "Ru", "Ga", "Ru", "Ga", "Ru", "Ga", "Ru", "Ga", "Ru", "Ga", "Ru", "Ga", "Ru", "Ga", "Ru", "Ga", "Ru", "Ga"], "cartesian_positions_angstrom": [[4.664, 3.601, -11.122], [1.268, 1.185, -11.068], [2.946, 6.007, -11.081], [2.099, 3.605, -11.038], [0.388, 6.009, -10.997], [3.825, 1.184, -10.79], [1.244, 4.744, -9.064], [2.943, 2.598, -9.056], [4.706, 7.082, -8.95], [1.286, 5.464, -7.055], [2.582, 2.57, -7.065], [5.078, 6.321, -7.043], [0.008, 2.598, -7.033], [2.562, 6.295, -7.024], [3.802, 5.622, -6.788], [1.269, 1.943, -6.769], [3.871, 1.919, -6.752], [1.278, 4.496, -5.804], [3.843, 4.49, -5.811], [0.018, 3.617, -5.764], [2.553, 3.64, -5.77], [2.556, 7.203, -5.762], [1.284, 0.87, -5.762], [0.008, -0.005, -5.748], [3.84, 0.869, -5.741], [2.556, 2.706, -4.492], [0.002, 6.313, -4.485], [1.283, 5.411, -4.473], [0.002, 2.706, -4.476], [2.558, 6.314, -4.472], [1.276, 1.814, -4.435], [3.834, 5.426, -4.437], [3.838, 1.813, -4.434], [3.832, 4.517, -3.194], [3.832, 0.903, -3.194], [1.278, 4.517, -3.194], [1.278, 0.903, -3.194], [0.0, 0.0, -3.194], [0.0, 3.613, -3.194], [2.555, 0.0, -3.194], [2.555, 3.613, -3.194], [0.0, 6.323, -1.916], [0.0, 2.71, -1.916], [2.555, 6.323, -1.916], [2.555, 2.71, -1.916], [1.278, 1.807, -1.916], [1.278, 5.42, -1.916], [3.832, 1.807, -1.916], [3.832, 5.42, -1.916], [1.278, 0.903, -0.639], [1.278, 4.517, -0.639], [3.832, 0.903, -0.639], [3.832, 4.517, -0.639], [2.555, 3.613, -0.639], [2.555, 7.227, -0.639], [5.11, 3.613, -0.639], [5.11, 7.227, -0.639], [2.555, 2.71, 0.639], [2.555, 6.323, 0.639], [0.0, 2.71, 0.639], [0.0, 6.323, 0.639], [3.832, 5.42, 0.639], [3.832, 1.807, 0.639], [1.278, 5.42, 0.639], [1.278, 1.807, 0.639], [3.832, 4.517, 1.916], [3.832, 0.903, 1.916], [1.278, 4.517, 1.916], [1.278, 0.903, 1.916], [0.0, 0.0, 1.916], [0.0, 3.613, 1.916], [2.555, 0.0, 1.916], [2.555, 3.613, 1.916], [0.0, 6.323, 3.194], [0.0, 2.71, 3.194], [2.555, 6.323, 3.194], [2.555, 2.71, 3.194], [1.278, 1.807, 3.194], [1.278, 5.42, 3.194], [3.832, 1.807, 3.194], [3.832, 5.42, 3.194], [3.832, 0.91, 4.47], [1.272, 0.905, 4.467], [1.274, 4.518, 4.468], [2.555, 0.008, 4.468], [-0.001, 3.61, 4.468], [3.829, 4.514, 4.47], [2.552, 3.609, 4.467], [5.106, 0.004, 4.466], [2.551, 2.705, 5.748], [5.109, 2.702, 5.742], [1.276, 5.423, 5.739], [2.553, 6.322, 5.743], [3.83, 1.805, 5.745], [1.276, 1.801, 5.739], [-0.01, 6.322, 5.748], [3.825, 5.418, 5.743], [1.279, 4.514, 7.008], [-0.002, 3.614, 6.99], [2.556, 3.611, 7.017], [5.106, -0.0, 7.014], [1.275, 0.894, 7.018], [3.828, 0.895, 7.018], [2.554, -0.007, 7.009], [3.83, 4.52, 7.026], [1.275, 5.436, 8.287], [0.0, 2.671, 8.297], [1.286, 1.797, 8.294], [2.548, 2.69, 8.294], [2.551, 6.3, 8.312], [3.819, 1.816, 8.303], [0.001, 6.304, 8.311], [3.83, 5.424, 8.322], [0.007, 3.708, 9.364], [5.098, 0.106, 9.457], [1.25, 4.492, 9.478], [3.838, 0.841, 9.479], [2.565, 0.08, 9.488], [3.848, 4.442, 9.536], [1.29, 0.909, 9.555], [2.507, 3.598, 9.581], [0.095, 4.76, 11.275], [1.867, 2.374, 11.397], [3.584, 0.066, 11.436], [4.406, 2.396, 11.728], [2.688, 4.85, 11.739], [1.007, 7.177, 11.751], [0.987, 3.573, 13.666], [2.686, 1.194, 13.702], [3.543, 3.605, 13.749], [4.39, 6.006, 13.727], [1.828, 5.99, 13.768], [0.134, 1.181, 13.812], [0.134, 4.79, 15.885], [2.689, 4.788, 15.925], [1.838, 2.389, 15.898], [4.384, 2.388, 15.924], [3.513, 7.196, 15.902], [0.968, 7.199, 15.934], [3.539, 3.592, 18.071], [0.978, 3.592, 18.044], [0.118, 1.177, 18.066], [2.677, 1.179, 18.049], [1.829, 5.996, 18.075], [4.387, 5.993, 18.044], [1.822, 2.386, 20.182], [4.376, 2.39, 20.202], [3.531, 7.189, 20.209], [0.988, 7.189, 20.221], [0.132, 4.802, 20.224], [2.673, 4.798, 20.227]]}, "structure_relaxed_in_r2scan": {"lattice_angstrom": [[5.11, 0.0, 0.0], [0.0, 7.227, 0.0], [-1.938, -2.407, 33.428]], "species": ["Ga", "Ga", "Ga", "Ru", "Ru", "Ru", "Ga", "Ga", "Ga", "B", "N", "N", "N", "N", "B", "B", "B", "N", "N", "B", "B", "B", "N", "B", "N", "N", "N", "B", "N", "N", "B", "B", "B", "N", "N", "N", "N", "B", "B", "B", "B", "N", "N", "N", "N", "B", "B", "B", "B", "N", "N", "N", "N", "B", "B", "B", "B", "N", "N", "N", "N", "B", "B", "B", "B", "N", "N", "N", "N", "B", "B", "B", "B", "N", "N", "N", "N", "B", "B", "B", "B", "N", "N", "N", "B", "B", "N", "B", "B", "N", "N", "B", "N", "B", "B", "N", "B", "N", "B", "B", "B", "N", "N", "B", "N", "B", "N", "B", "N", "N", "B", "N", "B", "B", "B", "N", "N", "B", "N", "N", "B", "Ru", "Ru", "Ru", "Ga", "Ga", "Ga", "Ga", "Ga", "Ru", "Ga", "Ru", "Ru", "Ru", "Ga", "Ru", "Ga", "Ru", "Ga", "Ru", "Ga", "Ru", "Ga", "Ru", "Ga", "Ru", "Ga", "Ru", "Ga", "Ru", "Ga"], "cartesian_positions_angstrom": [[4.636, 3.617, -11.127], [1.232, 1.198, -11.087], [2.908, 6.019, -11.09], [2.067, 3.616, -11.038], [0.35, 6.028, -10.987], [3.793, 1.198, -10.848], [1.228, 4.756, -9.053], [2.914, 2.578, -9.09], [4.631, 7.106, -8.978], [1.284, 5.472, -7.088], [2.573, 2.597, -7.034], [5.075, 6.344, -7.027], [0.011, 2.634, -7.005], [2.568, 6.314, -7.014], [3.804, 5.639, -6.794], [1.265, 1.958, -6.773], [3.871, 1.899, -6.817], [1.271, 4.508, -5.78], [3.834, 4.503, -5.794], [0.015, 3.628, -5.79], [2.544, 3.646, -5.786], [2.554, 7.217, -5.781], [1.278, 0.88, -5.751], [-0.001, 0.003, -5.759], [3.836, 0.884, -5.731], [2.555, 2.718, -4.48], [0.002, 6.319, -4.471], [1.28, 5.412, -4.484], [-0.002, 2.715, -4.465], [2.553, 6.323, -4.463], [1.276, 1.819, -4.442], [3.829, 5.43, -4.449], [3.833, 1.816, -4.446], [3.832, 4.517, -3.194], [3.832, 0.903, -3.194], [1.278, 4.517, -3.194], [1.278, 0.903, -3.194], [0.0, 0.0, -3.194], [0.0, 3.613, -3.194], [2.555, 0.0, -3.194], [2.555, 3.613, -3.194], [0.0, 6.323, -1.916], [0.0, 2.71, -1.916], [2.555, 6.323, -1.916], [2.555, 2.71, -1.916], [1.278, 1.807, -1.916], [1.278, 5.42, -1.916], [3.832, 1.807, -1.916], [3.832, 5.42, -1.916], [1.278, 0.903, -0.639], [1.278, 4.517, -0.639], [3.832, 0.903, -0.639], [3.832, 4.517, -0.639], [2.555, 3.613, -0.639], [2.555, 7.227, -0.639], [5.11, 3.613, -0.639], [5.11, 7.227, -0.639], [2.555, 2.71, 0.639], [2.555, 6.323, 0.639], [0.0, 2.71, 0.639], [0.0, 6.323, 0.639], [3.832, 5.42, 0.639], [3.832, 1.807, 0.639], [1.278, 5.42, 0.639], [1.278, 1.807, 0.639], [3.832, 4.517, 1.916], [3.832, 0.903, 1.916], [1.278, 4.517, 1.916], [1.278, 0.903, 1.916], [0.0, 0.0, 1.916], [0.0, 3.613, 1.916], [2.555, 0.0, 1.916], [2.555, 3.613, 1.916], [0.0, 6.323, 3.194], [0.0, 2.71, 3.194], [2.555, 6.323, 3.194], [2.555, 2.71, 3.194], [1.278, 1.807, 3.194], [1.278, 5.42, 3.194], [3.832, 1.807, 3.194], [3.832, 5.42, 3.194], [3.836, 0.909, 4.469], [1.282, 0.902, 4.463], [1.281, 4.52, 4.464], [2.561, 0.003, 4.473], [0.004, 3.614, 4.474], [3.837, 4.517, 4.466], [2.558, 3.616, 4.471], [5.112, 0.004, 4.473], [2.559, 2.713, 5.739], [5.114, 2.714, 5.746], [1.28, 5.419, 5.75], [2.556, 6.324, 5.745], [3.836, 1.812, 5.754], [1.282, 1.81, 5.743], [0.008, 6.328, 5.743], [3.839, 5.429, 5.748], [1.279, 4.521, 7.015], [-0.001, 3.628, 7.012], [2.558, 3.622, 7.026], [5.108, 0.015, 7.016], [1.279, 0.908, 7.01], [3.829, 0.908, 7.024], [2.556, 0.008, 7.024], [3.833, 4.528, 7.019], [1.279, 5.454, 8.307], [0.005, 2.691, 8.296], [1.285, 1.82, 8.302], [2.55, 2.712, 8.3], [2.555, 6.322, 8.315], [3.824, 1.841, 8.323], [0.01, 6.335, 8.311], [3.835, 5.444, 8.332], [0.008, 3.698, 9.412], [5.113, 0.119, 9.472], [1.252, 4.511, 9.48], [3.849, 0.855, 9.504], [2.57, 0.1, 9.496], [3.858, 4.47, 9.531], [1.298, 0.932, 9.554], [2.512, 3.638, 9.58], [0.093, 4.829, 11.282], [1.87, 2.391, 11.405], [3.563, 0.094, 11.491], [4.419, 2.442, 11.713], [2.674, 4.872, 11.744], [1.005, 7.198, 11.766], [0.994, 3.608, 13.637], [2.697, 1.225, 13.69], [3.553, 3.628, 13.762], [4.39, 6.031, 13.698], [1.825, 6.014, 13.803], [0.144, 1.213, 13.84], [0.139, 4.815, 15.853], [2.697, 4.816, 15.94], [1.839, 2.418, 15.871], [4.385, 2.423, 15.954], [3.54, 7.23, 15.874], [0.992, 7.226, 15.962], [3.545, 3.623, 18.088], [0.986, 3.62, 18.026], [0.134, 1.207, 18.08], [2.69, 1.206, 18.03], [1.844, 6.019, 18.085], [4.401, 6.02, 18.026], [1.826, 2.411, 20.181], [4.381, 2.418, 20.223], [3.546, 7.21, 20.195], [1.002, 7.219, 20.235], [0.155, 4.83, 20.217], [2.695, 4.821, 20.244]]}}, {"contact_face": "(100)", "contact_strains_percent": [4.4, -1.6], "area_angstrom2": 55.4, "formula": "B96Ga30N96Ru24", "electron_barrier_eV": 2.38, "hole_barrier_eV": 3.4, "interface_energy_J_per_m2": 3.5, "rough_electron_barriers_at_the_semiconductors_upper_and_lower_faces_from_the_field_in_its_middle_eV": [2.65, 2.11], "k_mesh": [4, 4, 1], "largest_force_eV_per_angstrom": 0.18, "relaxation_settled": true, "thickest_mixed_layer_angstrom": 0.0, "contact_atoms": 54, "contact_atoms_over_3.6_angstrom_from_the_semiconductors": 41, "structure_from_the_learned_potential": {"lattice_angstrom": [[5.11, 3.613, 0.0], [-5.11, 7.227, 0.0], [-1.545, -0.263, 35.171]], "species": ["Ga", "Ga", "Ga", "Ga", "Ga", "Ga", "Ru", "Ru", "Ru", "Ru", "Ru", "Ru", "Ga", "Ga", "Ga", "Ga", "Ga", "Ga", "B", "N", "N", "N", "N", "N", "N", "B", "B", "B", "B", "B", "N", "B", "N", "B", "N", "N", "B", "B", "N", "N", "B", "B", "N", "B", "N", "N", "N", "N", "N", "B", "B", "B", "B", "B", "B", "N", "B", "B", "N", "B", "N", "N", "N", "B", "B", "N", "N", "N", "N", "B", "B", "N", "B", "B", "N", "N", "B", "B", "N", "N", "N", "N", "N", "N", "B", "B", "B", "B", "B", "B", "N", "N", "N", "N", "N", "N", "B", "B", "B", "B", "B", "B", "N", "N", "N", "N", "N", "N", "B", "B", "B", "B", "B", "B", "N", "N", "N", "N", "N", "N", "B", "B", "B", "B", "B", "B", "N", "N", "N", "N", "N", "N", "B", "B", "B", "B", "B", "B", "N", "N", "N", "N", "N", "N", "B", "B", "B", "B", "B", "B", "B", "B", "N", "B", "N", "B", "N", "B", "N", "B", "N", "N", "N", "B", "N", "B", "N", "B", "B", "N", "N", "N", "B", "B", "B", "B", "B", "B", "N", "N", "N", "B", "N", "B", "N", "N", "B", "N", "B", "B", "B", "N", "N", "B", "N", "N", "B", "N", "B", "B", "B", "B", "N", "N", "B", "N", "N", "N", "B", "N", "Ga", "Ga", "Ga", "Ga", "Ga", "Ga", "Ru", "Ru", "Ru", "Ru", "Ru", "Ru", "Ga", "Ga", "Ga", "Ga", "Ga", "Ga", "Ru", "Ru", "Ru", "Ru", "Ru", "Ru", "Ga", "Ga", "Ga", "Ga", "Ga", "Ga", "Ru", "Ru", "Ru", "Ru", "Ru", "Ru"], "cartesian_positions_angstrom": [[-1.472, 6.529, -14.719], [1.937, 1.722, -14.713], [2.776, 5.94, -14.701], [4.474, 3.493, -14.706], [0.24, 4.092, -14.695], [1.089, 8.313, -14.694], [-3.614, 6.814, -13.263], [0.626, 6.22, -13.197], [-0.241, 1.944, -13.147], [-1.876, 4.462, -13.157], [-1.017, 8.613, -13.144], [2.412, 3.878, -13.101], [1.954, 1.725, -11.989], [0.223, 4.05, -11.906], [2.734, 6.04, -11.802], [-1.577, 6.563, -11.77], [4.592, 3.423, -11.719], [1.108, 8.29, -11.704], [-3.839, 5.46, -9.652], [2.565, 6.172, -9.625], [-2.503, 6.255, -9.611], [-0.052, 9.924, -9.615], [2.532, 2.605, -9.554], [0.011, 6.204, -9.541], [0.002, 2.632, -9.55], [-1.292, 9.191, -9.336], [1.271, 5.533, -9.326], [-1.263, 5.557, -9.318], [-1.26, 1.932, -9.318], [1.268, 1.947, -9.307], [1.275, 8.102, -8.372], [-2.546, 7.192, -8.34], [-1.268, 8.083, -8.341], [-2.574, 3.61, -8.319], [-1.286, 4.453, -8.326], [-3.835, 8.066, -8.321], [0.016, 7.21, -8.311], [5.111, 3.582, -8.313], [1.272, 4.459, -8.294], [3.832, 4.465, -8.306], [2.55, 3.589, -8.29], [-0.008, 3.581, -8.281], [-2.546, 6.296, -7.038], [-3.825, 5.395, -7.04], [0.004, 9.906, -7.033], [2.548, 6.309, -7.03], [0.001, 6.301, -7.009], [2.553, 2.681, -7.012], [-0.006, 2.684, -7.005], [-1.272, 9.013, -6.995], [-1.276, 5.404, -6.982], [1.275, 5.414, -6.97], [1.274, 1.782, -6.974], [-1.285, 1.794, -6.976], [-2.549, 7.204, -5.74], [1.275, 8.119, -5.764], [-5.111, 7.208, -5.737], [-2.559, 3.614, -5.736], [-1.276, 4.502, -5.738], [0.004, 7.219, -5.733], [-1.276, 8.112, -5.749], [1.282, 0.875, -5.739], [3.827, 4.498, -5.742], [-0.002, 3.6, -5.725], [2.552, 3.602, -5.729], [1.274, 4.499, -5.738], [2.557, 6.324, -4.472], [-2.555, 6.317, -4.467], [0.001, 9.93, -4.467], [-3.83, 5.413, -4.47], [-1.275, 5.42, -4.455], [-0.002, 2.704, -4.464], [-1.28, 9.032, -4.461], [-1.279, 1.801, -4.456], [-0.0, 6.325, -4.468], [2.552, 2.711, -4.469], [1.28, 1.802, -4.455], [1.278, 5.422, -4.457], [1.278, 8.13, -3.194], [1.278, 0.903, -3.194], [3.832, 4.517, -3.194], [-1.278, 4.517, -3.194], [-1.278, 8.13, -3.194], [1.278, 4.517, -3.194], [-2.555, 7.227, -3.194], [2.555, 3.613, -3.194], [0.0, 3.613, -3.194], [0.0, 7.227, -3.194], [-5.11, 7.227, -3.194], [-2.555, 3.613, -3.194], [-2.555, 6.323, -1.916], [2.555, 2.71, -1.916], [0.0, 2.71, -1.916], [0.0, 6.323, -1.916], [0.0, 9.936, -1.916], [2.555, 6.323, -1.916], [-1.278, 9.033, -1.916], [-1.278, 1.807, -1.916], [1.278, 5.42, -1.916], [-3.832, 5.42, -1.916], [1.278, 1.807, -1.916], [-1.278, 5.42, -1.916], [-1.278, 8.13, -0.639], [3.832, 4.517, -0.639], [1.278, 4.517, -0.639], [1.278, 8.13, -0.639], [1.278, 0.903, -0.639], [-1.278, 4.517, -0.639], [-5.11, 7.227, -0.639], [0.0, 3.613, -0.639], [-2.555, 3.613, -0.639], [-2.555, 7.227, -0.639], [2.555, 3.613, -0.639], [0.0, 7.227, -0.639], [0.0, 9.936, 0.639], [0.0, 2.71, 0.639], [2.555, 6.323, 0.639], [-2.555, 6.323, 0.639], [2.555, 2.71, 0.639], [0.0, 6.323, 0.639], [1.278, 1.807, 0.639], [1.278, 5.42, 0.639], [-1.278, 5.42, 0.639], [-1.278, 9.033, 0.639], [-1.278, 1.807, 0.639], [-3.832, 5.42, 0.639], [1.278, 0.903, 1.916], [1.278, 4.517, 1.916], [-1.278, 4.517, 1.916], [-1.278, 8.13, 1.916], [3.832, 4.517, 1.916], [1.278, 8.13, 1.916], [2.555, 3.613, 1.916], [-2.555, 3.613, 1.916], [0.0, 7.227, 1.916], [-5.11, 7.227, 1.916], [0.0, 3.613, 1.916], [-2.555, 7.227, 1.916], [2.555, 2.71, 3.194], [2.555, 6.323, 3.194], [0.0, 6.323, 3.194], [0.0, 9.936, 3.194], [0.0, 2.71, 3.194], [-2.555, 6.323, 3.194], [-1.278, 1.807, 3.194], [-1.278, 5.42, 3.194], [-3.832, 5.42, 3.194], [1.278, 1.807, 3.194], [1.278, 5.42, 3.194], [-1.278, 9.033, 3.194], [0.006, 7.231, 4.453], [-2.558, 3.617, 4.452], [1.278, 8.14, 4.468], [-0.002, 3.611, 4.455], [3.828, 4.512, 4.463], [2.556, 3.604, 4.466], [1.278, 4.509, 4.464], [-2.549, 7.23, 4.465], [-1.279, 4.518, 4.469], [0.001, 0.003, 4.456], [-1.272, 8.132, 4.474], [1.281, 0.902, 4.469], [2.552, 6.31, 5.73], [1.278, 5.407, 5.727], [-0.002, 6.316, 5.74], [-3.826, 5.427, 5.729], [-0.007, 2.7, 5.743], [-1.28, 1.795, 5.723], [-1.282, 5.423, 5.727], [-2.551, 6.323, 5.752], [0.003, 9.932, 5.748], [2.559, 2.69, 5.757], [-1.273, 9.028, 5.745], [1.278, 1.8, 5.74], [-2.562, 3.606, 6.968], [-0.001, 7.229, 6.977], [-0.0, 3.612, 6.98], [0.002, 0.005, 6.988], [1.276, 8.122, 6.996], [1.281, 4.495, 7.016], [3.835, 4.511, 7.007], [2.565, 3.592, 7.02], [-1.289, 4.508, 7.015], [-2.553, 7.221, 7.026], [-1.274, 8.12, 7.042], [1.283, 0.892, 7.031], [1.276, 5.401, 8.281], [2.55, 6.275, 8.295], [-1.27, 1.802, 8.295], [-1.298, 5.425, 8.297], [-3.825, 5.421, 8.29], [-0.011, 6.27, 8.301], [0.017, 2.7, 8.31], [1.29, 1.809, 8.32], [0.001, 9.9, 8.333], [-2.561, 6.3, 8.338], [-1.283, 9.022, 8.356], [2.556, 2.676, 8.358], [-2.572, 3.746, 9.294], [0.015, 7.358, 9.298], [-0.022, 0.184, 9.314], [0.01, 3.769, 9.34], [3.846, 4.496, 9.513], [1.28, 8.03, 9.502], [2.574, 3.714, 9.527], [1.258, 4.517, 9.592], [1.232, 0.881, 9.592], [-1.29, 4.383, 9.591], [-2.585, 7.249, 9.609], [-1.24, 8.025, 9.624], [-2.957, 6.264, 11.621], [0.501, 1.408, 11.638], [1.236, 5.509, 11.651], [-0.584, 8.169, 11.675], [2.896, 3.162, 11.723], [-1.325, 3.962, 11.765], [-0.01, 10.194, 13.015], [3.373, 5.369, 13.009], [1.636, 7.745, 13.026], [-0.819, 6.032, 13.049], [0.763, 3.486, 13.081], [-2.599, 8.35, 13.226], [-3.017, 6.209, 14.561], [2.957, 3.274, 14.568], [1.259, 5.64, 14.564], [-1.334, 3.854, 14.58], [0.354, 1.424, 14.605], [-0.437, 8.087, 14.606], [-2.592, 8.363, 16.082], [-0.885, 5.956, 16.039], [0.815, 3.548, 16.05], [-0.032, 10.173, 16.046], [1.669, 7.756, 16.043], [3.363, 5.354, 16.046], [2.941, 3.249, 17.525], [-0.46, 8.058, 17.53], [1.237, 5.653, 17.529], [0.385, 1.446, 17.531], [-3.014, 6.252, 17.519], [-1.311, 3.847, 17.526], [-2.589, 8.364, 19.014], [-0.891, 5.953, 19.002], [0.816, 3.552, 19.022], [-0.037, 10.169, 18.986], [1.669, 7.766, 19.003], [3.368, 5.354, 19.012]]}, "structure_relaxed_in_r2scan": {"lattice_angstrom": [[5.11, 3.613, 0.0], [-5.11, 7.227, 0.0], [-1.605, -0.269, 35.212]], "species": ["Ga", "Ga", "Ga", "Ga", "Ga", "Ga", "Ru", "Ru", "Ru", "Ru", "Ru", "Ru", "Ga", "Ga", "Ga", "Ga", "Ga", "Ga", "B", "N", "N", "N", "N", "N", "N", "B", "B", "B", "B", "B", "N", "B", "N", "B", "N", "N", "B", "B", "N", "N", "B", "B", "N", "B", "N", "N", "N", "N", "N", "B", "B", "B", "B", "B", "B", "N", "B", "B", "N", "B", "N", "N", "N", "B", "B", "N", "N", "N", "N", "B", "B", "N", "B", "B", "N", "N", "B", "B", "N", "N", "N", "N", "N", "N", "B", "B", "B", "B", "B", "B", "N", "N", "N", "N", "N", "N", "B", "B", "B", "B", "B", "B", "N", "N", "N", "N", "N", "N", "B", "B", "B", "B", "B", "B", "N", "N", "N", "N", "N", "N", "B", "B", "B", "B", "B", "B", "N", "N", "N", "N", "N", "N", "B", "B", "B", "B", "B", "B", "N", "N", "N", "N", "N", "N", "B", "B", "B", "B", "B", "B", "B", "B", "N", "B", "N", "B", "N", "B", "N", "B", "N", "N", "N", "B", "N", "B", "N", "B", "B", "N", "N", "N", "B", "B", "B", "B", "B", "B", "N", "N", "N", "B", "N", "B", "N", "N", "B", "N", "B", "B", "B", "N", "N", "B", "N", "N", "B", "N", "B", "B", "B", "B", "N", "N", "B", "N", "N", "N", "B", "N", "Ga", "Ga", "Ga", "Ga", "Ga", "Ga", "Ru", "Ru", "Ru", "Ru", "Ru", "Ru", "Ga", "Ga", "Ga", "Ga", "Ga", "Ga", "Ru", "Ru", "Ru", "Ru", "Ru", "Ru", "Ga", "Ga", "Ga", "Ga", "Ga", "Ga", "Ru", "Ru", "Ru", "Ru", "Ru", "Ru"], "cartesian_positions_angstrom": [[-1.432, 6.565, -14.761], [1.977, 1.775, -14.759], [2.823, 5.987, -14.736], [4.497, 3.524, -14.754], [0.282, 4.124, -14.737], [1.132, 8.344, -14.72], [-3.584, 6.858, -13.352], [0.664, 6.265, -13.233], [-0.22, 1.951, -13.164], [-1.813, 4.498, -13.202], [-0.967, 8.662, -13.174], [2.457, 3.932, -13.141], [1.992, 1.738, -12.064], [0.273, 4.092, -11.98], [2.771, 6.095, -11.87], [-1.537, 6.612, -11.868], [4.62, 3.444, -11.779], [1.167, 8.342, -11.713], [-3.829, 5.473, -9.686], [2.568, 6.225, -9.598], [-2.508, 6.288, -9.593], [-0.05, 9.938, -9.61], [2.527, 2.651, -9.533], [0.016, 6.258, -9.533], [-0.005, 2.673, -9.526], [-1.295, 9.216, -9.363], [1.27, 5.573, -9.347], [-1.265, 5.592, -9.351], [-1.262, 1.958, -9.338], [1.264, 1.975, -9.333], [1.28, 8.127, -8.35], [-2.547, 7.217, -8.367], [-1.27, 8.122, -8.329], [-2.569, 3.643, -8.348], [-1.281, 4.497, -8.318], [-3.838, 8.097, -8.329], [0.02, 7.249, -8.341], [5.109, 3.6, -8.348], [1.275, 4.499, -8.302], [3.834, 4.497, -8.306], [2.548, 3.621, -8.319], [-0.006, 3.622, -8.308], [-2.554, 6.322, -7.034], [-3.828, 5.413, -7.055], [0.001, 9.929, -7.035], [2.554, 6.326, -7.028], [0.0, 6.324, -7.011], [2.555, 2.707, -7.011], [-0.002, 2.71, -7.003], [-1.273, 9.033, -7.008], [-1.282, 5.43, -7.0], [1.275, 5.432, -6.99], [1.278, 1.806, -6.998], [-1.28, 1.812, -6.993], [-2.554, 7.219, -5.756], [1.279, 8.129, -5.754], [-5.107, 7.216, -5.755], [-2.56, 3.615, -5.75], [-1.279, 4.514, -5.743], [0.006, 7.224, -5.747], [-1.275, 8.123, -5.748], [1.278, 0.896, -5.747], [3.832, 4.51, -5.742], [-0.002, 3.611, -5.735], [2.553, 3.608, -5.74], [1.276, 4.513, -5.738], [2.554, 6.323, -4.47], [-2.553, 6.323, -4.472], [0.0, 9.933, -4.473], [-3.83, 5.419, -4.474], [-1.276, 5.422, -4.465], [-0.001, 2.707, -4.465], [-1.278, 9.031, -4.469], [-1.28, 1.807, -4.465], [0.001, 6.325, -4.466], [2.554, 2.708, -4.467], [1.277, 1.805, -4.465], [1.276, 5.422, -4.463], [1.278, 8.13, -3.194], [1.278, 0.903, -3.194], [3.832, 4.517, -3.194], [-1.278, 4.517, -3.194], [-1.278, 8.13, -3.194], [1.278, 4.517, -3.194], [-2.555, 7.227, -3.194], [2.555, 3.613, -3.194], [0.0, 3.613, -3.194], [0.0, 7.227, -3.194], [-5.11, 7.227, -3.194], [-2.555, 3.613, -3.194], [-2.555, 6.323, -1.916], [2.555, 2.71, -1.916], [0.0, 2.71, -1.916], [0.0, 6.323, -1.916], [0.0, 9.936, -1.916], [2.555, 6.323, -1.916], [-1.278, 9.033, -1.916], [-1.278, 1.807, -1.916], [1.278, 5.42, -1.916], [-3.832, 5.42, -1.916], [1.278, 1.807, -1.916], [-1.278, 5.42, -1.916], [-1.278, 8.13, -0.639], [3.832, 4.517, -0.639], [1.278, 4.517, -0.639], [1.278, 8.13, -0.639], [1.278, 0.903, -0.639], [-1.278, 4.517, -0.639], [-5.11, 7.227, -0.639], [0.0, 3.613, -0.639], [-2.555, 3.613, -0.639], [-2.555, 7.227, -0.639], [2.555, 3.613, -0.639], [0.0, 7.227, -0.639], [0.0, 9.936, 0.639], [0.0, 2.71, 0.639], [2.555, 6.323, 0.639], [-2.555, 6.323, 0.639], [2.555, 2.71, 0.639], [0.0, 6.323, 0.639], [1.278, 1.807, 0.639], [1.278, 5.42, 0.639], [-1.278, 5.42, 0.639], [-1.278, 9.033, 0.639], [-1.278, 1.807, 0.639], [-3.832, 5.42, 0.639], [1.278, 0.903, 1.916], [1.278, 4.517, 1.916], [-1.278, 4.517, 1.916], [-1.278, 8.13, 1.916], [3.832, 4.517, 1.916], [1.278, 8.13, 1.916], [2.555, 3.613, 1.916], [-2.555, 3.613, 1.916], [0.0, 7.227, 1.916], [-5.11, 7.227, 1.916], [0.0, 3.613, 1.916], [-2.555, 7.227, 1.916], [2.555, 2.71, 3.194], [2.555, 6.323, 3.194], [0.0, 6.323, 3.194], [0.0, 9.936, 3.194], [0.0, 2.71, 3.194], [-2.555, 6.323, 3.194], [-1.278, 1.807, 3.194], [-1.278, 5.42, 3.194], [-3.832, 5.42, 3.194], [1.278, 1.807, 3.194], [1.278, 5.42, 3.194], [-1.278, 9.033, 3.194], [0.001, 7.23, 4.466], [-2.557, 3.616, 4.463], [1.277, 8.133, 4.464], [0.0, 3.612, 4.469], [3.833, 4.518, 4.465], [2.556, 3.613, 4.475], [1.276, 4.516, 4.47], [-2.554, 7.23, 4.473], [-1.278, 4.516, 4.468], [0.0, 0.002, 4.47], [-1.276, 8.131, 4.473], [1.279, 0.902, 4.469], [2.555, 6.324, 5.735], [1.28, 5.418, 5.748], [-0.002, 6.324, 5.742], [-3.829, 5.425, 5.742], [-0.001, 2.712, 5.744], [-1.276, 1.802, 5.745], [-1.284, 5.426, 5.746], [-2.554, 6.33, 5.747], [0.004, 9.935, 5.745], [2.555, 2.708, 5.756], [-1.28, 9.036, 5.76], [1.28, 1.806, 5.753], [-2.561, 3.621, 6.987], [-0.006, 7.242, 6.994], [0.005, 3.626, 7.0], [0.003, 0.012, 7.006], [1.276, 8.135, 6.999], [1.281, 4.518, 7.024], [3.84, 4.523, 7.011], [2.567, 3.611, 7.045], [-1.285, 4.521, 7.018], [-2.558, 7.234, 7.044], [-1.279, 8.133, 7.038], [1.281, 0.912, 7.03], [1.276, 5.412, 8.321], [2.548, 6.296, 8.289], [-1.268, 1.818, 8.319], [-1.304, 5.448, 8.324], [-3.826, 5.445, 8.322], [-0.009, 6.296, 8.302], [0.017, 2.726, 8.3], [1.301, 1.832, 8.351], [0.001, 9.932, 8.332], [-2.563, 6.323, 8.329], [-1.283, 9.045, 8.375], [2.565, 2.708, 8.348], [-2.575, 3.76, 9.304], [0.016, 7.38, 9.316], [-0.012, 0.213, 9.344], [0.01, 3.784, 9.352], [3.863, 4.532, 9.515], [1.282, 8.059, 9.503], [2.593, 3.706, 9.618], [1.252, 4.528, 9.593], [1.248, 0.91, 9.585], [-1.292, 4.416, 9.581], [-2.585, 7.252, 9.65], [-1.236, 8.052, 9.619], [-2.938, 6.318, 11.601], [0.473, 1.429, 11.64], [1.222, 5.491, 11.656], [-0.65, 8.261, 11.69], [2.847, 3.182, 11.692], [-1.347, 4.035, 11.796], [-0.01, 10.246, 13.02], [3.353, 5.426, 13.019], [1.562, 7.749, 12.952], [-0.803, 6.093, 13.09], [0.7, 3.504, 13.11], [-2.634, 8.387, 13.301], [-3.048, 6.195, 14.543], [2.945, 3.351, 14.554], [1.264, 5.669, 14.567], [-1.386, 3.898, 14.58], [0.295, 1.45, 14.615], [-0.435, 8.148, 14.61], [-2.622, 8.404, 16.05], [-0.916, 5.995, 16.042], [0.796, 3.582, 16.059], [-0.056, 10.208, 16.078], [1.65, 7.778, 16.065], [3.34, 5.393, 16.087], [2.908, 3.27, 17.532], [-0.498, 8.088, 17.528], [1.206, 5.679, 17.533], [0.377, 1.485, 17.542], [-3.027, 6.292, 17.513], [-1.327, 3.89, 17.534], [-2.607, 8.384, 19.008], [-0.907, 5.985, 19.002], [0.789, 3.586, 19.017], [-0.064, 10.198, 18.97], [1.638, 7.803, 18.982], [3.346, 5.382, 19.003]]}}, {"contact_face": "(110)", "contact_strains_percent": [4.4, 4.4], "area_angstrom2": 27.7, "formula": "B48Ga14N48Ru14", "electron_barrier_eV": 3.46, "hole_barrier_eV": 2.32, "interface_energy_J_per_m2": 3.55, "k_mesh": [6, 4, 1], "largest_force_eV_per_angstrom": 0.256, "relaxation_settled": true, "thickest_mixed_layer_angstrom": 0.0, "contact_atoms": 28, "contact_atoms_over_3.6_angstrom_from_the_semiconductors": 20, "structure_from_the_learned_potential": {"lattice_angstrom": [[2.555, 3.613, 0.0], [-5.11, 3.613, 0.0], [1.289, -0.005, 35.187]], "species": ["Ru", "Ga", "Ru", "Ga", "Ga", "Ga", "Ru", "Ru", "N", "B", "N", "B", "B", "N", "B", "B", "N", "N", "B", "N", "B", "N", "N", "N", "B", "B", "B", "B", "B", "N", "N", "N", "B", "B", "B", "N", "N", "N", "N", "N", "N", "B", "B", "B", "N", "N", "N", "B", "B", "B", "N", "N", "N", "B", "B", "B", "N", "N", "N", "B", "B", "B", "N", "N", "N", "B", "B", "B", "N", "N", "N", "B", "B", "B", "N", "N", "N", "B", "B", "B", "N", "N", "B", "N", "B", "B", "B", "N", "B", "B", "N", "N", "N", "B", "N", "B", "N", "B", "N", "B", "B", "B", "N", "N", "Ru", "Ru", "Ga", "Ga", "Ga", "Ru", "Ga", "Ru", "Ru", "Ga", "Ru", "Ga", "Ru", "Ga", "Ru", "Ga", "Ru", "Ga", "Ru", "Ga"], "cartesian_positions_angstrom": [[-3.758, 3.96, -13.568], [1.272, 3.093, -13.497], [-1.286, 2.192, -13.514], [-1.198, 4.873, -13.438], [0.051, 1.224, -11.616], [-2.495, 3.187, -11.477], [-2.648, 5.728, -11.425], [0.215, 4.077, -11.297], [-0.008, 2.707, -9.562], [-1.305, 1.836, -9.52], [-2.556, 2.682, -9.522], [-1.279, 5.489, -9.489], [1.299, 1.925, -9.478], [-2.536, 6.291, -9.455], [-0.006, 3.606, -8.298], [-2.554, 3.624, -8.302], [-3.83, 4.517, -8.312], [-1.283, 0.891, -8.291], [0.007, 0.036, -8.294], [-1.274, 4.49, -8.303], [-1.278, 1.809, -7.002], [0.0, 2.706, -7.02], [-2.559, 2.714, -7.017], [-2.549, 6.331, -7.011], [-1.275, 5.42, -7.005], [1.282, 1.814, -7.006], [0.006, 3.611, -5.742], [-2.551, 3.615, -5.737], [0.007, 0.008, -5.734], [-1.277, 0.905, -5.736], [-1.272, 4.514, -5.74], [-3.825, 4.523, -5.742], [-1.276, 1.811, -4.462], [-1.274, 5.422, -4.464], [1.279, 1.81, -4.462], [0.001, 2.71, -4.469], [-2.553, 6.321, -4.469], [-2.555, 2.71, -4.467], [-1.278, 4.517, -3.194], [-3.832, 4.517, -3.194], [-1.278, 0.903, -3.194], [-2.555, 3.613, -3.194], [-5.11, 3.613, -3.194], [0.0, 3.613, -3.194], [-2.555, 2.71, -1.916], [-2.555, 6.323, -1.916], [0.0, 2.71, -1.916], [-1.278, 5.42, -1.916], [1.278, 1.807, -1.916], [-1.278, 1.807, -1.916], [-1.278, 4.517, -0.639], [-3.832, 4.517, -0.639], [-1.278, 0.903, -0.639], [-2.555, 3.613, -0.639], [0.0, 0.0, -0.639], [0.0, 3.613, -0.639], [-2.555, 2.71, 0.639], [-2.555, 6.323, 0.639], [0.0, 2.71, 0.639], [-1.278, 5.42, 0.639], [-3.832, 5.42, 0.639], [-1.278, 1.807, 0.639], [-1.278, 4.517, 1.916], [-3.832, 4.517, 1.916], [-1.278, 0.903, 1.916], [-2.555, 3.613, 1.916], [-5.11, 3.613, 1.916], [0.0, 3.613, 1.916], [-2.555, 2.71, 3.194], [-2.555, 6.323, 3.194], [0.0, 2.71, 3.194], [-1.278, 5.42, 3.194], [1.278, 1.807, 3.194], [-1.278, 1.807, 3.194], [-3.826, 4.518, 4.465], [-1.27, 0.897, 4.464], [-1.273, 4.515, 4.467], [0.012, 0.0, 4.466], [-2.551, 3.615, 4.466], [0.006, 3.614, 4.464], [-2.544, 2.706, 5.736], [0.007, 2.713, 5.744], [-1.266, 1.804, 5.735], [-2.544, 6.319, 5.743], [1.285, 1.806, 5.739], [-1.264, 5.415, 5.744], [0.013, 3.614, 7.013], [-1.264, 0.902, 7.01], [0.01, -0.006, 7.014], [-2.544, 3.612, 7.006], [-1.264, 4.512, 7.02], [-3.83, 4.516, 7.019], [-2.545, 2.69, 8.296], [-1.258, 1.83, 8.298], [-2.541, 6.291, 8.311], [-1.27, 5.406, 8.301], [0.013, 2.699, 8.311], [1.29, 1.811, 8.309], [-1.244, 0.863, 9.456], [0.037, 3.723, 9.475], [0.009, 0.063, 9.497], [-2.571, 3.642, 9.523], [-3.826, 4.482, 9.527], [-1.268, 4.506, 9.563], [-1.049, 5.873, 11.301], [1.195, 3.911, 11.423], [-3.762, 4.989, 11.48], [-1.212, 3.027, 11.619], [-2.463, 6.675, 13.438], [-2.551, 3.996, 13.517], [0.006, 4.894, 13.498], [0.082, 2.143, 13.573], [1.323, 3.973, 15.546], [-3.773, 4.872, 15.582], [-1.234, 5.783, 15.553], [-1.243, 3.079, 15.553], [0.046, 2.168, 17.588], [-2.509, 6.687, 17.6], [-2.508, 3.976, 17.602], [0.046, 4.881, 17.59], [1.321, 3.976, 19.636], [-3.798, 4.886, 19.638], [-1.231, 5.781, 19.641], [-1.218, 3.066, 19.61]]}, "structure_relaxed_in_r2scan": {"lattice_angstrom": [[2.555, 3.613, 0.0], [-5.11, 3.613, 0.0], [1.287, -0.026, 35.189]], "species": ["Ru", "Ga", "Ru", "Ga", "Ga", "Ga", "Ru", "Ru", "N", "B", "N", "B", "B", "N", "B", "B", "N", "N", "B", "N", "B", "N", "N", "N", "B", "B", "B", "B", "B", "N", "N", "N", "B", "B", "B", "N", "N", "N", "N", "N", "N", "B", "B", "B", "N", "N", "N", "B", "B", "B", "N", "N", "N", "B", "B", "B", "N", "N", "N", "B", "B", "B", "N", "N", "N", "B", "B", "B", "N", "N", "N", "B", "B", "B", "N", "N", "N", "B", "B", "B", "N", "N", "B", "N", "B", "B", "B", "N", "B", "B", "N", "N", "N", "B", "N", "B", "N", "B", "N", "B", "B", "B", "N", "N", "Ru", "Ru", "Ga", "Ga", "Ga", "Ru", "Ga", "Ru", "Ru", "Ga", "Ru", "Ga", "Ru", "Ga", "Ru", "Ga", "Ru", "Ga", "Ru", "Ga"], "cartesian_positions_angstrom": [[-3.779, 4.019, -13.593], [1.214, 3.181, -13.504], [-1.302, 2.267, -13.482], [-1.182, 4.929, -13.43], [0.023, 1.201, -11.594], [-2.479, 3.255, -11.457], [-2.732, 5.757, -11.508], [0.192, 4.131, -11.293], [-0.016, 2.712, -9.558], [-1.301, 1.828, -9.523], [-2.564, 2.66, -9.534], [-1.285, 5.478, -9.474], [1.288, 1.919, -9.498], [-2.536, 6.266, -9.492], [-0.011, 3.607, -8.304], [-2.561, 3.62, -8.307], [-3.84, 4.509, -8.323], [-1.282, 0.892, -8.298], [-0.002, 0.022, -8.323], [-1.283, 4.495, -8.304], [-1.282, 1.806, -7.02], [-0.004, 2.705, -7.012], [-2.563, 2.704, -7.022], [-2.554, 6.326, -7.019], [-1.285, 5.424, -7.013], [1.28, 1.816, -7.022], [0.001, 3.611, -5.745], [-2.554, 3.604, -5.751], [-0.001, -0.004, -5.75], [-1.277, 0.901, -5.742], [-1.281, 4.512, -5.744], [-3.829, 4.51, -5.748], [-1.275, 1.803, -4.47], [-1.276, 5.418, -4.47], [1.278, 1.805, -4.472], [0.001, 2.708, -4.468], [-2.555, 6.321, -4.469], [-2.553, 2.706, -4.468], [-1.278, 4.517, -3.194], [-3.832, 4.517, -3.194], [-1.278, 0.903, -3.194], [-2.555, 3.613, -3.194], [-5.11, 3.613, -3.194], [0.0, 3.613, -3.194], [-2.555, 2.71, -1.916], [-2.555, 6.323, -1.916], [0.0, 2.71, -1.916], [-1.278, 5.42, -1.916], [1.278, 1.807, -1.916], [-1.278, 1.807, -1.916], [-1.278, 4.517, -0.639], [-3.832, 4.517, -0.639], [-1.278, 0.903, -0.639], [-2.555, 3.613, -0.639], [0.0, 0.0, -0.639], [0.0, 3.613, -0.639], [-2.555, 2.71, 0.639], [-2.555, 6.323, 0.639], [0.0, 2.71, 0.639], [-1.278, 5.42, 0.639], [-3.832, 5.42, 0.639], [-1.278, 1.807, 0.639], [-1.278, 4.517, 1.916], [-3.832, 4.517, 1.916], [-1.278, 0.903, 1.916], [-2.555, 3.613, 1.916], [-5.11, 3.613, 1.916], [0.0, 3.613, 1.916], [-2.555, 2.71, 3.194], [-2.555, 6.323, 3.194], [0.0, 2.71, 3.194], [-1.278, 5.42, 3.194], [1.278, 1.807, 3.194], [-1.278, 1.807, 3.194], [-3.83, 4.514, 4.471], [-1.279, 0.903, 4.472], [-1.272, 4.516, 4.47], [-0.001, 0.002, 4.466], [-2.55, 3.612, 4.469], [0.002, 3.61, 4.472], [-2.552, 2.709, 5.744], [0.006, 2.705, 5.752], [-1.276, 1.805, 5.75], [-2.557, 6.322, 5.742], [1.281, 1.8, 5.75], [-1.276, 5.421, 5.745], [0.003, 3.626, 7.023], [-1.272, 0.907, 7.022], [-0.001, 0.007, 7.011], [-2.557, 3.613, 7.019], [-1.281, 4.515, 7.014], [-3.833, 4.514, 7.02], [-2.558, 2.701, 8.297], [-1.277, 1.834, 8.323], [-2.557, 6.306, 8.306], [-1.286, 5.418, 8.303], [-0.0, 2.706, 8.327], [1.277, 1.815, 8.304], [-1.257, 0.855, 9.495], [0.014, 3.729, 9.501], [-0.006, 0.066, 9.473], [-2.576, 3.637, 9.522], [-3.836, 4.472, 9.535], [-1.29, 4.521, 9.556], [-1.079, 5.934, 11.296], [1.106, 3.939, 11.509], [-3.746, 5.054, 11.462], [-1.244, 2.994, 11.591], [-2.446, 6.723, 13.431], [-2.555, 4.072, 13.482], [-0.051, 4.978, 13.505], [0.05, 2.179, 13.593], [1.318, 4.009, 15.498], [-3.763, 4.907, 15.576], [-1.244, 5.844, 15.585], [-1.276, 3.15, 15.544], [0.016, 2.199, 17.569], [-2.522, 6.733, 17.609], [-2.517, 4.04, 17.62], [0.034, 4.925, 17.581], [1.297, 4.015, 19.608], [-3.835, 4.946, 19.646], [-1.228, 5.823, 19.69], [-1.212, 3.09, 19.611]]}}, {"contact_face": "(100)", "contact_strains_percent": [6.0, -3.1], "area_angstrom2": 46.2, "formula": "B80Ga25N80Ru20", "electron_barrier_eV": 2.31, "hole_barrier_eV": 3.47, "interface_energy_J_per_m2": 3.56, "k_mesh": [6, 4, 1], "largest_force_eV_per_angstrom": 0.157, "relaxation_settled": true, "thickest_mixed_layer_angstrom": 0.0, "contact_atoms": 45, "contact_atoms_over_3.6_angstrom_from_the_semiconductors": 35, "structure_from_the_learned_potential": {"lattice_angstrom": [[2.555, 3.613, 0.0], [-7.665, 7.227, 0.0], [0.876, 1.153, 35.45]], "species": ["Ga", "Ga", "Ga", "Ga", "Ga", "Ru", "Ru", "Ru", "Ru", "Ru", "Ga", "Ga", "Ga", "Ga", "Ga", "N", "N", "N", "N", "B", "N", "B", "B", "B", "B", "N", "N", "N", "N", "N", "B", "B", "B", "B", "B", "N", "N", "N", "N", "N", "B", "B", "B", "B", "B", "N", "N", "B", "B", "B", "N", "N", "B", "B", "N", "N", "N", "N", "B", "N", "B", "B", "N", "B", "B", "N", "N", "N", "N", "N", "B", "B", "B", "B", "B", "N", "N", "N", "N", "N", "B", "B", "B", "B", "B", "N", "N", "N", "N", "N", "B", "B", "B", "B", "B", "N", "N", "N", "N", "N", "B", "B", "B", "B", "B", "N", "N", "N", "N", "N", "B", "B", "B", "B", "B", "N", "N", "N", "N", "N", "B", "B", "B", "B", "B", "B", "B", "B", "N", "N", "B", "B", "N", "N", "N", "N", "B", "N", "B", "B", "N", "B", "B", "N", "N", "B", "B", "B", "B", "B", "N", "N", "N", "N", "N", "B", "B", "B", "N", "B", "B", "N", "N", "N", "N", "B", "B", "B", "B", "B", "N", "N", "N", "N", "N", "Ga", "Ga", "Ga", "Ga", "Ga", "Ru", "Ru", "Ru", "Ru", "Ru", "Ga", "Ga", "Ga", "Ga", "Ga", "Ru", "Ru", "Ru", "Ru", "Ru", "Ga", "Ga", "Ga", "Ga", "Ga", "Ru", "Ru", "Ru", "Ru", "Ru"], "cartesian_positions_angstrom": [[-5.817, 9.171, -14.736], [-1.846, 4.064, -14.728], [-1.285, 1.189, -14.722], [-5.333, 6.283, -14.686], [-2.32, 6.965, -14.683], [-0.012, 2.997, -13.275], [-0.564, 5.808, -13.202], [-7.109, 7.429, -13.188], [-3.612, 5.119, -13.108], [-4.023, 8.116, -13.098], [-5.812, 9.291, -11.924], [-1.853, 3.929, -11.888], [-5.314, 6.388, -11.789], [-2.34, 6.898, -11.75], [1.248, 4.752, -11.747], [-5.129, 6.2, -9.63], [-2.551, 6.249, -9.626], [-5.122, 9.813, -9.573], [-2.547, 2.684, -9.561], [-1.266, 1.894, -9.485], [0.014, 2.644, -9.527], [-3.829, 5.544, -9.377], [-1.243, 5.59, -9.354], [-3.862, 9.15, -9.334], [1.254, 1.956, -9.318], [-3.828, 4.481, -8.34], [-3.839, 8.063, -8.331], [-1.266, 4.497, -8.331], [1.279, 4.475, -8.321], [-6.404, 8.069, -8.322], [0.01, 3.597, -8.313], [-2.529, 3.597, -8.312], [-5.131, 7.21, -8.298], [-2.551, 7.214, -8.301], [2.534, 3.596, -8.303], [-5.118, 6.303, -7.024], [-2.553, 6.308, -7.033], [-5.117, 9.909, -7.02], [-2.546, 2.708, -7.017], [0.001, 2.693, -7.016], [-1.273, 1.793, -7.007], [-1.261, 5.422, -6.99], [-3.833, 5.417, -6.988], [-3.842, 9.024, -6.975], [1.267, 1.794, -6.971], [-3.83, 4.51, -5.751], [-3.834, 8.115, -5.746], [-2.547, 3.607, -5.729], [-5.116, 7.222, -5.717], [-2.55, 7.221, -5.733], [1.28, 4.501, -5.75], [-6.391, 8.118, -5.736], [-0.003, -0.009, -5.726], [0.003, 3.605, -5.736], [-1.275, 4.513, -5.747], [-2.546, 2.71, -4.468], [-5.106, 9.931, -4.465], [-5.11, 6.315, -4.468], [-3.833, 5.416, -4.454], [-2.564, 6.323, -4.473], [-1.272, 1.801, -4.462], [-3.832, 9.03, -4.452], [-0.001, 2.71, -4.47], [-1.274, 5.43, -4.456], [1.277, 1.81, -4.449], [-3.832, 8.13, -3.194], [-1.278, 4.517, -3.194], [-3.832, 4.517, -3.194], [-6.387, 8.13, -3.194], [1.278, 4.517, -3.194], [-5.11, 7.227, -3.194], [-2.555, 3.613, -3.194], [-2.555, 7.227, -3.194], [-7.665, 7.227, -3.194], [0.0, 3.613, -3.194], [-5.11, 6.323, -1.916], [-2.555, 2.71, -1.916], [-2.555, 6.323, -1.916], [-5.11, 9.936, -1.916], [0.0, 2.71, -1.916], [-3.832, 9.033, -1.916], [-1.278, 5.42, -1.916], [-3.832, 5.42, -1.916], [-6.387, 9.033, -1.916], [-1.278, 1.807, -1.916], [-3.832, 8.13, -0.639], [-1.278, 4.517, -0.639], [-3.832, 4.517, -0.639], [-6.387, 8.13, -0.639], [1.278, 4.517, -0.639], [-5.11, 7.227, -0.639], [-2.555, 3.613, -0.639], [-2.555, 7.227, -0.639], [-7.665, 7.227, -0.639], [0.0, 3.613, -0.639], [-5.11, 6.323, 0.639], [-2.555, 2.71, 0.639], [-2.555, 6.323, 0.639], [-5.11, 9.936, 0.639], [0.0, 2.71, 0.639], [-3.832, 9.033, 0.639], [-1.278, 5.42, 0.639], [-3.832, 5.42, 0.639], [-6.387, 9.033, 0.639], [-1.278, 1.807, 0.639], [-3.832, 8.13, 1.916], [-1.278, 4.517, 1.916], [-3.832, 4.517, 1.916], [-6.387, 8.13, 1.916], [1.278, 4.517, 1.916], [-5.11, 7.227, 1.916], [-2.555, 3.613, 1.916], [-2.555, 7.227, 1.916], [-7.665, 7.227, 1.916], [0.0, 3.613, 1.916], [-5.11, 6.323, 3.194], [-2.555, 2.71, 3.194], [-2.555, 6.323, 3.194], [-5.11, 9.936, 3.194], [0.0, 2.71, 3.194], [-3.832, 9.033, 3.194], [-1.278, 5.42, 3.194], [-3.832, 5.42, 3.194], [-6.387, 9.033, 3.194], [-1.278, 1.807, 3.194], [-5.106, 7.221, 4.452], [0.003, -0.006, 4.453], [-2.548, 3.614, 4.462], [1.284, 4.515, 4.466], [-6.383, 8.118, 4.46], [0.008, 3.614, 4.456], [-2.556, 7.224, 4.453], [-3.832, 8.125, 4.471], [-1.272, 4.521, 4.479], [-3.833, 4.512, 4.475], [0.006, 2.703, 5.744], [-3.832, 9.03, 5.725], [-5.113, 9.92, 5.741], [1.277, 1.793, 5.718], [-1.265, 1.801, 5.726], [-5.105, 6.31, 5.751], [-1.271, 5.423, 5.737], [-3.827, 5.417, 5.731], [-2.546, 2.698, 5.755], [-2.552, 6.313, 5.751], [-5.111, 7.221, 6.98], [0.006, -0.021, 6.978], [0.008, 3.605, 6.982], [-2.557, 7.222, 6.984], [-2.547, 3.612, 6.99], [-6.392, 8.108, 7.01], [1.287, 4.497, 7.009], [-3.832, 8.11, 7.026], [-1.268, 4.507, 7.031], [-3.83, 4.497, 7.036], [-1.262, 1.791, 8.294], [1.278, 1.785, 8.3], [-3.841, 9.018, 8.306], [-5.113, 9.884, 8.312], [-1.269, 5.408, 8.31], [-3.835, 5.405, 8.308], [0.007, 2.68, 8.319], [-5.112, 6.262, 8.336], [-2.548, 2.673, 8.344], [-2.551, 6.268, 8.349], [-5.124, 7.38, 9.322], [0.005, 0.153, 9.32], [0.039, 3.766, 9.34], [-2.565, 7.355, 9.358], [-2.535, 3.75, 9.372], [1.296, 4.454, 9.548], [-6.388, 8.044, 9.542], [-3.838, 8.015, 9.598], [-1.25, 4.437, 9.627], [-3.831, 4.406, 9.655], [-0.967, 5.147, 11.846], [-3.937, 4.62, 11.856], [-4.416, 7.558, 12.003], [-0.428, 2.255, 12.057], [-5.005, 10.298, 12.112], [-2.65, 6.363, 13.181], [-2.236, 3.394, 13.223], [-5.688, 5.668, 13.302], [0.818, 4.122, 13.332], [-6.268, 8.492, 13.4], [-3.946, 4.532, 14.805], [-0.952, 5.237, 14.807], [-4.422, 7.428, 14.851], [-0.443, 2.346, 14.865], [-4.993, 10.303, 14.89], [-5.737, 5.611, 16.304], [-2.686, 6.33, 16.29], [-2.204, 3.438, 16.291], [0.856, 4.163, 16.304], [-6.269, 8.5, 16.322], [-4.471, 7.424, 17.791], [-3.972, 4.522, 17.789], [-0.926, 5.237, 17.787], [-0.408, 2.35, 17.789], [-4.986, 10.31, 17.79], [-5.744, 5.61, 19.28], [-2.707, 6.329, 19.282], [-2.205, 3.428, 19.272], [0.87, 4.158, 19.259], [-6.261, 8.506, 19.274]]}, "structure_relaxed_in_r2scan": {"lattice_angstrom": [[2.555, 3.613, 0.0], [-7.665, 7.227, 0.0], [0.843, 1.152, 35.256]], "species": ["Ga", "Ga", "Ga", "Ga", "Ga", "Ru", "Ru", "Ru", "Ru", "Ru", "Ga", "Ga", "Ga", "Ga", "Ga", "N", "N", "N", "N", "B", "N", "B", "B", "B", "B", "N", "N", "N", "N", "N", "B", "B", "B", "B", "B", "N", "N", "N", "N", "N", "B", "B", "B", "B", "B", "N", "N", "B", "B", "B", "N", "N", "B", "B", "N", "N", "N", "N", "B", "N", "B", "B", "N", "B", "B", "N", "N", "N", "N", "N", "B", "B", "B", "B", "B", "N", "N", "N", "N", "N", "B", "B", "B", "B", "B", "N", "N", "N", "N", "N", "B", "B", "B", "B", "B", "N", "N", "N", "N", "N", "B", "B", "B", "B", "B", "N", "N", "N", "N", "N", "B", "B", "B", "B", "B", "N", "N", "N", "N", "N", "B", "B", "B", "B", "B", "B", "B", "B", "N", "N", "B", "B", "N", "N", "N", "N", "B", "N", "B", "B", "N", "B", "B", "N", "N", "B", "B", "B", "B", "B", "N", "N", "N", "N", "N", "B", "B", "B", "N", "B", "B", "N", "N", "N", "N", "B", "B", "B", "B", "B", "N", "N", "N", "N", "N", "Ga", "Ga", "Ga", "Ga", "Ga", "Ru", "Ru", "Ru", "Ru", "Ru", "Ga", "Ga", "Ga", "Ga", "Ga", "Ru", "Ru", "Ru", "Ru", "Ru", "Ga", "Ga", "Ga", "Ga", "Ga", "Ru", "Ru", "Ru", "Ru", "Ru"], "cartesian_positions_angstrom": [[-5.918, 9.129, -14.699], [-1.949, 4.016, -14.687], [-1.36, 1.173, -14.665], [-5.412, 6.25, -14.657], [-2.388, 6.923, -14.653], [-0.091, 3.003, -13.273], [-0.667, 5.754, -13.137], [-7.198, 7.37, -13.15], [-3.699, 5.095, -13.067], [-4.08, 8.089, -13.099], [-5.943, 9.199, -11.945], [-1.94, 3.889, -11.831], [-5.382, 6.368, -11.787], [-2.407, 6.886, -11.742], [1.211, 4.719, -11.643], [-5.133, 6.24, -9.599], [-2.56, 6.29, -9.605], [-5.107, 9.864, -9.522], [-2.554, 2.712, -9.56], [-1.261, 1.87, -9.601], [0.021, 2.663, -9.534], [-3.835, 5.568, -9.39], [-1.242, 5.604, -9.398], [-3.866, 9.18, -9.335], [1.26, 1.982, -9.35], [-3.831, 4.515, -8.327], [-3.839, 8.094, -8.318], [-1.27, 4.521, -8.336], [1.28, 4.508, -8.316], [-6.39, 8.103, -8.312], [0.02, 3.619, -8.355], [-2.532, 3.615, -8.344], [-5.13, 7.236, -8.324], [-2.552, 7.24, -8.327], [2.535, 3.634, -8.328], [-5.116, 6.319, -7.028], [-2.551, 6.326, -7.035], [-5.112, 9.932, -7.007], [-2.551, 2.717, -7.023], [0.0, 2.707, -7.016], [-1.272, 1.802, -7.041], [-1.262, 5.422, -7.018], [-3.831, 5.428, -7.007], [-3.845, 9.04, -6.991], [1.27, 1.814, -6.997], [-3.833, 4.515, -5.752], [-3.833, 8.124, -5.744], [-2.548, 3.609, -5.754], [-5.115, 7.226, -5.744], [-2.553, 7.223, -5.751], [1.277, 4.513, -5.745], [-6.389, 8.123, -5.74], [-0.008, -0.002, -5.742], [0.004, 3.606, -5.754], [-1.274, 4.515, -5.75], [-2.555, 2.711, -4.469], [-5.11, 9.935, -4.463], [-5.11, 6.322, -4.47], [-3.831, 5.42, -4.47], [-2.555, 6.324, -4.472], [-1.277, 1.806, -4.474], [-3.835, 9.035, -4.464], [0.0, 2.71, -4.466], [-1.274, 5.42, -4.473], [1.275, 1.808, -4.465], [-3.832, 8.13, -3.194], [-1.278, 4.517, -3.194], [-3.832, 4.517, -3.194], [-6.387, 8.13, -3.194], [1.278, 4.517, -3.194], [-5.11, 7.227, -3.194], [-2.555, 3.613, -3.194], [-2.555, 7.227, -3.194], [-7.665, 7.227, -3.194], [0.0, 3.613, -3.194], [-5.11, 6.323, -1.916], [-2.555, 2.71, -1.916], [-2.555, 6.323, -1.916], [-5.11, 9.936, -1.916], [0.0, 2.71, -1.916], [-3.832, 9.033, -1.916], [-1.278, 5.42, -1.916], [-3.832, 5.42, -1.916], [-6.387, 9.033, -1.916], [-1.278, 1.807, -1.916], [-3.832, 8.13, -0.639], [-1.278, 4.517, -0.639], [-3.832, 4.517, -0.639], [-6.387, 8.13, -0.639], [1.278, 4.517, -0.639], [-5.11, 7.227, -0.639], [-2.555, 3.613, -0.639], [-2.555, 7.227, -0.639], [-7.665, 7.227, -0.639], [0.0, 3.613, -0.639], [-5.11, 6.323, 0.639], [-2.555, 2.71, 0.639], [-2.555, 6.323, 0.639], [-5.11, 9.936, 0.639], [0.0, 2.71, 0.639], [-3.832, 9.033, 0.639], [-1.278, 5.42, 0.639], [-3.832, 5.42, 0.639], [-6.387, 9.033, 0.639], [-1.278, 1.807, 0.639], [-3.832, 8.13, 1.916], [-1.278, 4.517, 1.916], [-3.832, 4.517, 1.916], [-6.387, 8.13, 1.916], [1.278, 4.517, 1.916], [-5.11, 7.227, 1.916], [-2.555, 3.613, 1.916], [-2.555, 7.227, 1.916], [-7.665, 7.227, 1.916], [0.0, 3.613, 1.916], [-5.11, 6.323, 3.194], [-2.555, 2.71, 3.194], [-2.555, 6.323, 3.194], [-5.11, 9.936, 3.194], [0.0, 2.71, 3.194], [-3.832, 9.033, 3.194], [-1.278, 5.42, 3.194], [-3.832, 5.42, 3.194], [-6.387, 9.033, 3.194], [-1.278, 1.807, 3.194], [-5.112, 7.229, 4.465], [0.0, 0.0, 4.473], [-2.553, 3.614, 4.469], [1.276, 4.519, 4.469], [-6.387, 8.13, 4.466], [0.002, 3.613, 4.472], [-2.557, 7.228, 4.465], [-3.832, 8.129, 4.465], [-1.277, 4.519, 4.473], [-3.833, 4.515, 4.47], [0.001, 2.711, 5.75], [-3.839, 9.032, 5.744], [-5.108, 9.933, 5.744], [1.28, 1.803, 5.752], [-1.271, 1.802, 5.753], [-5.11, 6.318, 5.74], [-1.275, 5.42, 5.75], [-3.838, 5.42, 5.744], [-2.556, 2.712, 5.75], [-2.557, 6.319, 5.746], [-5.119, 7.234, 6.999], [0.008, -0.005, 7.041], [0.015, 3.618, 7.017], [-2.568, 7.234, 6.995], [-2.555, 3.62, 7.01], [-6.386, 8.129, 7.012], [1.284, 4.522, 7.02], [-3.835, 8.125, 7.011], [-1.277, 4.52, 7.03], [-3.839, 4.513, 7.028], [-1.256, 1.809, 8.342], [1.298, 1.814, 8.353], [-3.852, 9.056, 8.331], [-5.105, 9.927, 8.318], [-1.274, 5.433, 8.325], [-3.85, 5.429, 8.325], [0.008, 2.711, 8.33], [-5.111, 6.296, 8.318], [-2.556, 2.71, 8.33], [-2.561, 6.291, 8.322], [-5.131, 7.405, 9.35], [0.015, 0.072, 9.604], [0.036, 3.799, 9.385], [-2.584, 7.374, 9.343], [-2.552, 3.766, 9.39], [1.275, 4.513, 9.549], [-6.366, 8.091, 9.533], [-3.83, 8.055, 9.534], [-1.278, 4.488, 9.603], [-3.851, 4.437, 9.606], [-1.075, 5.114, 11.756], [-4.055, 4.61, 11.789], [-4.581, 7.465, 11.94], [-0.561, 2.172, 11.889], [-5.141, 10.187, 11.658], [-2.745, 6.329, 13.11], [-2.375, 3.338, 13.077], [-5.845, 5.633, 13.156], [0.695, 4.037, 13.18], [-6.402, 8.465, 13.287], [-4.074, 4.498, 14.67], [-1.052, 5.171, 14.672], [-4.557, 7.389, 14.715], [-0.585, 2.285, 14.703], [-5.116, 10.266, 14.68], [-5.87, 5.582, 16.154], [-2.806, 6.28, 16.153], [-2.324, 3.39, 16.159], [0.745, 4.102, 16.163], [-6.39, 8.466, 16.186], [-4.592, 7.389, 17.636], [-4.095, 4.483, 17.636], [-1.047, 5.183, 17.636], [-0.532, 2.3, 17.639], [-5.104, 10.271, 17.634], [-5.863, 5.573, 19.115], [-2.826, 6.298, 19.117], [-2.326, 3.372, 19.113], [0.749, 4.107, 19.088], [-6.385, 8.465, 19.114]]}}], "notes_on_the_results": {"notes": ["the search could add or remove atoms at the chemical potentials given, as if from a reservoir, and the interface energy includes what that gained; had the two crystals been their only source, with pure elements left over, the same cells would give 3.76 J/m², or less if those elements reacted in turn"]}, "run_times": ["structure search with the learned potential PET-MAD, 4 runs (124 to 246 atoms): 607 to 1,465 s each on 16 vCPUs (AMD EPYC).", "r²SCAN relaxation in our DFT code, 4 runs (124 to 246 atoms): 202 to 980 s each on 16 vCPUs (AMD EPYC, Intel Xeon).", "r²SCAN single point in our DFT code (151 atoms): 912 s on 16 vCPUs (Intel Xeon).", "r²SCAN single point in our DFT code, 3 runs (124 to 246 atoms): 62 to 215 s each on 16 vCPUs (AMD EPYC)."]}